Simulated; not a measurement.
{"formula": "AgCd2InS4", "space_group": "I-42m", "property": "point defect", "of": {"defect": "Y on Cd's site"}, "method": {"name": "DD-RSH-CAM supercell at one k-point, with the atoms held where r²SCAN+rVV10 left them after a search in PBEsol, and corrected for its size", "program": "VASP 6.6.1, with our DFT code for the band gap and the permittivities, and pydefect 0.10.1 for the correction", "known_error": "Seventeen donors' levels were 0.19 eV from measured ones on average, but the six deeper than 0.1 eV were 0.4 off and the worst 1.7."}, "notes": ["Charges from +1 to −1 were calculated, in a supercell of 48 atoms whose images lie 10.9 Å apart. There, at one mean-value k-point, away from Γ, VASP relaxed eight defect structures with PBEsol, and then, with r²SCAN+rVV10, the best at each charge that the defect held. A relaxation stops, often at its first step in the second functional, once it is predicted to gain under 4 meV more in the first or 8 meV in the second, and that gain is counted. One that runs out of steps may have up to 50 meV left. The size correction (after Kumagai and Oba) uses a static permittivity of 9.1 to 9.3 by axis.", "Only the nearest neighbours are listed, so longer bonds may be left out.", "A shallow level's depth isn't the hybrid's own, since the model takes its mass and permittivity from the study in r²SCAN.", "The remaining notes are on the crystal's structure and ground state.", "r²SCAN+rVV10 puts Cu's and Ag's filled d levels too high, so such a compound's gap is typically 0.6 to 1.1 eV too narrow, and can close."], "structure": {"cell": {"a": 5.864, "c": 11.463}, "sites": [["Ag", "2a", 0, 0, 0], ["Cd", "4d", 0, 0.5, 0.25], ["In", "2b", 0, 0, 0.5], ["S", "8i", 0.2444, 0.2444, 0.377]], "relaxed_in": "r²SCAN+rVV10", "starting_structure": "a calculated one from the Alexandria database"}, "values": {"host_band_gap_eV": 2.3, "stable_charges": [1, 0], "transition_levels": [{"charges": "+1/0", "above_valence_band_eV": 2.27, "below_conduction_band_eV": 0.03, "kind": "shallow donor"}]}, "ground_state": {"method": "r²SCAN+rVV10", "program": "our DFT code", "energy_above_hull_meV_per_atom": 5, "magnetic_order": "none"}, "notes_on_the_results": {"notes": ["VASP then ran DD-RSH-CAM on three of the defect's structures and on the perfect cell, with the atoms held. Those are the states that were stable in r²SCAN or might become so, and the hybrid hasn't tested any other charge. The valence-band top is the perfect cell's highest level, moved by r²SCAN's step from its k-point to the true top, and the gap of 2.3 eV is DD-RSH-CAM's by our DFT code. DD-RSH-CAM's share of exact exchange falls from 100% at short range to 17% at long range, which is the inverse of the crystal's electronic permittivity, and is half way between at 0.4 Å.", "As the Fermi level rises through the gap, the defect's charge goes from +1 to 0. (+1/0) is shallow: no deeper state of its electron was found, and a hydrogen-like model with a calculated band mass of 0.16 free-electron masses binds it by roughly 0.025 eV. No negative state was found to be stable in the gap.", "Counting from the valence-band top, the study from r²SCAN+rVV10's energies, in HSE06's gap of 1.8 eV, has (+1/0) shallow, about 0.025 eV from the conduction-band bottom by a hydrogen-like model.", "At a charge of +1, it has 4 S at 2.60 Å, where Cd had 4 S at 2.53 Å.", "In DD-RSH-CAM some of the charge is in a band at a charge of 0, so that state is left out.", "At a charge of −1 the extra electrons spread widely from each of the search's usual starting structures that settled in PBEsol, whose conduction band lies too low. So three distorted starting structures were relaxed again at a k-point where that band lies 0.65 eV higher. The lowest structure that kept those electrons localised was relaxed in r²SCAN+rVV10 at the usual k-point, and kept them there too.", "These further numbers aren't settled. A state at a charge of 0 isn't counted, since some of the charge is in a band. If it is counted, then by DD-RSH-CAM's own states, at +1, 0 and −1, (+1/0) lies 0.54 eV inside the conduction band. The energy of so spread an electron depends on the cell. At its one k-point, the perfect crystal's lowest empty level lies 1.01 eV above the conduction-band bottom, and the electron gains up to 0.29 eV by exchange with itself."]}, "run_times": {"this_property": ["Our DFT code, r²SCAN DFPT permittivity and Born charges with their ground state (8 atoms, 147 k-points, 8×8×8 k-mesh for the density and further k-points of its own for the field's response): 34 s on 16 vCPUs (AMD EPYC).", "Our DFT code, RPA@r²SCAN dielectric matrix at one q-point with its ground state (8 atoms, 4 k-points, 822 empty bands, 150 eV screening cutoff): 16 s on 16 vCPUs (AMD EPYC).", "Our DFT code, DD-RSH-CAM single point (8 atoms, 75 k-points): 41 s on 16 vCPUs (AMD EPYC).", "Our DFT code, r²SCAN single point, 2 runs (8 atoms): 9 s (75 k-points) and 10 s (200 k-points) on 4 vCPUs (AMD EPYC).", "Our DFT code, r²SCAN single point with band energies, 3 runs (8 atoms): from 7 s (75 k-points, bands at 3 k-points) to 15 s (75 k-points, bands at 49 k-points) on 4 vCPUs (AMD EPYC), summing to 32 s.", "Our DFT code, HSE06 single point (8 atoms, 75 k-points): 25 s on 16 vCPUs (AMD EPYC).", "Our DFT code, r²SCAN DFPT Γ-point phonons, permittivity and Born charges with their ground state (8 atoms, 147 k-points, 8×8×8 k-mesh for the density and further k-points of its own for the field's response): 71 s on 16 vCPUs (AMD EPYC).", "pydefect, finite-size charge corrections, 12 runs: 2 to 3 s each on 4 vCPUs, summing to 29 s.", "Its runs, timed or not, include those on the perfect crystal, and the semilocal search for the defect's structures."]}}